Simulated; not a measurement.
{"guest": "B", "face": "TiN(100)", "about": "B in place of N, from the face inwards. That bears on whether it gathers at the face of a growing film of TiN, or is buried in it.", "method": "Plane-wave PAW DFT in VASP 6.6.1, with its usual datasets at 450 eV. rev-vdW-DF2 made the structures, from the proposals of the learned potential PET-MAD. RPBE, BEEF-vdW and r²SCAN+rVV10 are single points on those, with all lengths scaled to each one's own lattice. The face is an ideal one, in a small cell with no other defect, and energies are electronic unless they say otherwise. The slab is Ti48N48, 10.6 Å thick with its lowest 32 atoms held, in a cell of 0.72 nm² by 24.1 Å. Its k-mesh is 3×3 for structures and 4×4 shifted for energies, which are extrapolated from a Gaussian smearing of 0.2 eV, and have a dipole correction. The slab's runs have no spin, and each state was tested for a magnet from one start in rev-vdW-DF2. Against rev-vdW-DF2's, lengths are +1.1% in RPBE, +0.6% in BEEF-vdW, +0.0% in r²SCAN+rVV10. The guest is counted from BH3 less 3/2 H2, in the gas, and the atom that it replaces from NH3 less 3/2 H2, in the gas, which needn't be in equilibrium with this compound.", "search": "One N atom was replaced in each of 3 of its planes. At each site, PET-MAD relaxed 32 starts up to 1.5 Å off the site, and DFT the lowest one or two that stayed within 2.4 Å of it and left the other atoms on theirs. Any structure in which whole planes of the film had slid was set aside, even if lower, since these values are for the unfaulted film. The guest may be lower between the atoms, on top of the face, or where a neighbour has filled the site, none of which is sought here, and nor is any barrier.", "known_errors": ["Our check against measurements, mostly quoted ones, had only lone atoms in pure metals, with no halogen and only two on a lattice site. It added the interstitials' zero-point energies. For the deepest H's energy against the enthalpy of solution in the bulk, in 14 cases (H), rev-vdW-DF2 was off by a mean 0.11 eV (24% of their mean size), and by 21% in the changes between them, which met our mark. The first figure is 42% in RPBE, 52% in BEEF-vdW and 23% in r²SCAN+rVV10. For the face's state against the deepest, beside the enthalpy of segregation, in 15 cases (C, S, Si and H), rev-vdW-DF2 was off by a mean 0.29 eV (23% of their mean size), and by 56% in the changes between them, which missed our mark. The first figure is 25% in RPBE, 25% in BEEF-vdW and 30% in r²SCAN+rVV10. Those on a lattice site were off by 0.70 eV (50%) and 0.75 eV (79%), against measurements that we had marked beforehand as weak.", "In random samples, the differences between a case's states and tops moved by a mean 0.01 eV (1% of their mean size) and at most 0.10 eV, in 174 cases, with two more k-points each way in rev-vdW-DF2. Lone atoms' formation energies then moved by a mean 0.01 eV (1% of their mean size) and at most 0.14 eV, in 171 cases. The Bader charges' grid wasn't tested.", "Our DFT code, a second code with its own datasets, differed on the energies between states and tops by a mean 0.02 eV (1% of their mean size) and at most 0.14 eV, in 122 cases, and in r²SCAN+rVV10 by a mean 0.02 eV (1% of their mean size) and at most 0.15 eV, in 122 cases. It didn't repeat the formation energies.", "On lattice sites, a larger slab moved those differences in rev-vdW-DF2 by a mean 0.11 eV (13% of their mean size) and at most 0.53 eV, in 18 cases, and the formation energies by a mean 0.09 eV (5% of their mean size) and at most 0.59 eV, in 20 cases.", "Between the atoms, a larger slab moved those differences in rev-vdW-DF2 by a mean 0.08 eV (4% of their mean size) and at most 0.37 eV, in 9 cases, and the formation energies by a mean 0.05 eV (4% of their mean size) and at most 0.20 eV, in 9 cases.", "With three times the starts, on the same potential, 1 of 119 states and 1 of 15 tops were new or over 0.05 eV lower."], "sites": [{"site_under_the_outermost_atoms_Å": 0.0, "the_guest_lies": "in the site", "formation_energy_eV": {"rev-vdW-DF2": 0.79, "RPBE": 0.4, "BEEF-vdW": 0.71, "r²SCAN+rVV10": 0.68, "range": "0.39 eV, 60% of their mean size", "signs": "agree"}, "energy_over_that_at_4.3_Å_eV": {"signs": "differ"}, "in_rev-vdW-DF2": {"move_off_the_site_Å": 0.19, "height_over_the_clean_face's_outermost_atoms_Å": 0.19, "nearest_neighbours_Å": {"Ti": [2.18, 2.18, 2.18, 2.18, 2.37]}, "bader_charge_e": -1.47, "largest_move_of_a_film_atom_Å": 0.05, "it_and_its_neighbours_Å": "B 0.00 0.00 0.19; Ti 2.15 0.00 -0.14; Ti 0.00 -2.15 -0.14; Ti -2.15 0.00 -0.14; Ti 0.00 2.15 -0.14; Ti 0.00 0.00 -2.18"}}, {"site_under_the_outermost_atoms_Å": 2.1, "the_guest_lies": "in the site", "formation_energy_eV": {"rev-vdW-DF2": 0.63, "RPBE": 0.18, "BEEF-vdW": 0.45, "r²SCAN+rVV10": 0.56, "range": "0.45 eV, 99% of their mean size", "signs": "agree"}, "energy_over_that_at_4.3_Å_eV": {"signs": "agree"}, "in_rev-vdW-DF2": {"move_off_the_site_Å": 0.03, "height_over_the_clean_face's_outermost_atoms_Å": -2.11, "nearest_neighbours_Å": {"Ti": [2.06, 2.13, 2.13, 2.13, 2.13, 2.16]}, "bader_charge_e": -1.55, "largest_move_of_a_film_atom_Å": 0.12, "it_and_its_neighbours_Å": "B 0.00 0.00 -2.11; Ti 0.00 0.00 -0.05; Ti 2.13 0.00 -2.19; Ti 0.00 -2.13 -2.19; Ti 0.00 2.13 -2.19; Ti -2.13 0.00 -2.19; Ti 0.00 0.00 -4.28"}}, {"site_under_the_outermost_atoms_Å": 4.3, "the_guest_lies": "in the site", "formation_energy_eV": {"rev-vdW-DF2": 0.78, "RPBE": 0.3, "BEEF-vdW": 0.59, "r²SCAN+rVV10": 0.73, "range": "0.48 eV, 80% of their mean size", "signs": "agree"}, "in_rev-vdW-DF2": {"move_off_the_site_Å": 0.03, "height_over_the_clean_face's_outermost_atoms_Å": -4.26, "nearest_neighbours_Å": {"Ti": [2.12, 2.13, 2.13, 2.13, 2.13, 2.13]}, "bader_charge_e": -1.54, "largest_move_of_a_film_atom_Å": 0.07, "it_and_its_neighbours_Å": "B 0.00 0.00 -4.26; Ti 0.00 0.00 -6.38; Ti 2.13 0.00 -4.23; Ti 0.00 2.13 -4.23; Ti 0.00 -2.13 -4.23; Ti -2.13 0.00 -4.23; Ti 0.00 0.00 -2.13"}}], "run_times": ["rev-vdW-DF2 single points on a crystal at several volumes in VASP (2 atoms): 486 s on 16 vCPUs (AMD EPYC).", "RPBE single points on a crystal at several volumes in VASP (2 atoms): 38 s on 16 vCPUs (AMD EPYC).", "BEEF-vdW single points on a crystal at several volumes in VASP (2 atoms): 399 s on 16 vCPUs (AMD EPYC).", "r²SCAN+rVV10 single points on a crystal at several volumes in VASP (2 atoms): 128 s on 16 vCPUs (AMD EPYC).", "a search with the learned potential PET-MAD, 4 runs (96 atoms): 50 to 72 s each on 16 vCPUs (AMD EPYC, Intel Xeon).", "rev-vdW-DF2 relaxation of a slab in VASP, with the learned potential PET-MAD choosing the steps, 5 runs (96 atoms): 1,404 to 4,215 s each on 16 vCPUs (AMD EPYC).", "rev-vdW-DF2 single point on a slab in VASP, with Bader's charges by critic2, 4 runs (96 atoms): 915 to 1,598 s each on 16 vCPUs (AMD EPYC, Intel Xeon).", "RPBE, BEEF-vdW and r²SCAN+rVV10 single points on a slab in VASP, 4 runs (96 atoms): 4,905 to 6,830 s each on 16 vCPUs (AMD EPYC, Intel Xeon).", "rev-vdW-DF2 test for spin in VASP, 4 runs (96 atoms): 4,148 to 24,210 s each on 16 vCPUs (AMD EPYC, Intel Xeon).", "rev-vdW-DF2 relaxation of a molecule, and its single points in four functionals, in VASP, 3 runs (2 to 4 atoms): 132 to 462 s each on 16 vCPUs (AMD EPYC, Intel Xeon)."]}